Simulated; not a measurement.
{"formula": "Cu2Cr3TaS8", "space_group": "Pmna", "property": "orbital make-up of the electronic states", "method": {"name": "r²SCAN, with Löwdin's projections of the states", "program": "our DFT code", "known_error": "In our tests on 61 crystals, our DFT code and VASP agreed within 0.05 eV on a centre and 1 point on a share nine times in ten, but another choice of orbitals often changes a share by 10 to 60% of itself, and typically moves a centre by 0.1 eV, or by 0.3 for an early metal's d and 0.7 for a metal's p."}, "notes": ["Our DFT code projects the states on free atoms' orbitals, made orthogonal by Löwdin's method, and our own script averages over energy, so counts and shares are approximate.", "A shell's centre is the mean energy of the middle 80% of its filled states, over all its element's atoms, and its marks are the means around their 10% and 90% points. Its count includes its share of the bonds, so a formally empty shell has one too.", "The shares of the highest filled and the lowest empty state are means over any states that are degenerate with them. Those within 0.3 eV can differ, since a flatter band nearby can outweigh that state.", "The rest of the states lies in shells that aren't named, such as most elements' outer s, or in no orbital, as between the atoms. Most metals' empty p shells aren't projected on, so their neighbours' counts and shares take in part of that weight.", "These states are calculated without spin–orbit coupling, which would split Ta 5d.", "The remaining notes are on the crystal's structure and ground state.", "r²SCAN can choose the wrong magnetic order, or give one to a crystal that really has none."], "caution": "The crystal's structure or ground state is in some doubt; see the notes after the results.", "values": {"filled_shells": {"Cu 3d": {"electrons_per_atom": 9.7, "centre_eV": -2.17, "lower_mark_eV": -4.2, "upper_mark_eV": -1.0}, "Cr 3d": {"electrons_per_atom": 4.7, "centre_eV": -2.63, "lower_mark_eV": -5.9, "upper_mark_eV": -1.1}, "Ta 5d": {"electrons_per_atom": 3.5, "centre_eV": null, "lower_mark_eV": null, "upper_mark_eV": -1.4}, "S 3p": {"electrons_per_atom": 4.7, "centre_eV": -3.84, "lower_mark_eV": -5.8, "upper_mark_eV": -1.3}}, "shares_within_0.3_eV_of_the_valence_band_top_percent": {"S 3p": 59, "Cu 3d": 28, "Cr 3d": 7, "Ta 5d": 3, "the rest": 3}, "shares_within_0.3_eV_of_the_conduction_band_bottom_percent": {"Ta 5d": 52, "Cr 3d": 18, "S 3p": 14, "Cu 3d": 4, "the rest": 13}, "shares_of_the_highest_filled_state_percent": {"S 3p": 68, "Cu 3d": 29, "the rest": 2}, "shares_of_the_lowest_empty_state_percent": {"Ta 5d": 54, "Cr 3d": 15, "S 3p": 11, "Cu 3d": 2, "the rest": 18}}, "structure": {"cell": {"a": 7.086, "b": 6.976, "c": 9.936}, "sites": [["Cu", "4h", 0, 0.2346, 0.3735], ["Cr", "2a", 0, 0, 0], ["Cr", "4g", 0.25, 0.7451, 0.25], ["Ta", "2d", 0, 0.5, 0], ["S", "4h", 0, 0.025, 0.7594], ["S", "4h", 0, 0.4948, 0.7541], ["S", "8i", 0.2401, 0.2469, 0.9936]], "relaxed_in": "r²SCAN", "starting_structure": "a calculated one from the Materials Project"}, "ground_state": {"method": "r²SCAN", "program": "our DFT code", "energy_above_hull_meV_per_atom": 0, "magnetic_order": "antiferromagnetic"}, "notes_on_the_results": {"notes": ["Part of Ta 5d lies far down, among the s bands, which pull its lower mark down to −11.2 eV, and can pull its centre too, which comes out at −4.63 eV, so neither is given as a value.", "Energies are from the valence-band top, and states are counted down to −12 eV, or −17 for Cr 3d, Ta 5d and S 3p. A shell may have gaps between its marks, so its centre is a mean and needn't be a level. Weight in a distant band can pull a mark far out, and the centre too.", "The remaining notes are on the crystal's structure and ground state.", "The crystal's relaxation began in space group P222_1 with 28 atoms in the primitive cell, and ended within 0.03 Å of the higher symmetry of space group Pmna.", "The ground state's band edges weren't searched for again with spin–orbit coupling, so its gap with that may be too wide.", "Calculated moments can open a gap as narrow as this crystal's in one that is really a metal, as r²SCAN's do in TaSe₂, though a real gap may also be wider."]}, "run_times": {"this_property": ["Our DFT code, r²SCAN single point with density of states (56 atoms, 36 k-points, 192-point k-mesh for the density of states, spin-polarised): 8.9 min on 16 vCPUs (AMD EPYC)."]}}